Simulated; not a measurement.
{"formula": "Ni2FeGe", "space_group": "P4/mmm", "property": "Bader charges", "method": {"name": "r²SCAN, with Bader's analysis of the density", "program": "our DFT code", "known_error": "In our tests on over 100 crystals, our DFT code's and VASP's mean charges of an element differed by 0.01 e in the median, and by about 0.3 e at most, in perchlorates, where our DFT code's match a calculation with all the electrons."}, "notes": ["A Bader charge is not an oxidation state: in a salt it's usually smaller, and in an alloy it also counts how the atoms share the space.", "Our own script averages the atoms' charges, and gives any maximum of the density on a bond between two like atoms of a non-metal or metalloid to those atoms.", "Electrons between the atoms, as in an electride, count as an atom's unless the density has a maximum there.", "The remaining notes are on the crystal's structure and ground state.", "r²SCAN puts the magnetic metals Cr, Fe and Co too low in energy beside many of their compounds, so one that has been made can seem unstable, most of all where that element is among its competing phases.", "r²SCAN can give a metal moments that are too large, or that the real one lacks, and can choose the wrong order."], "values": {"mean_charges_e": {"Ni": -0.2, "Fe": 0.43, "Ge": -0.03}, "mean_basin_volumes_Å3": {"Ni": 11.3, "Fe": 10.4, "Ge": 13.3}}, "structure": {"cell": {"a": 3.584, "c": 3.596}, "sites": [["Ni", "2e", 0, 0.5, 0.5], ["Fe", "1a", 0, 0, 0], ["Ge", "1c", 0.5, 0.5, 0]], "relaxed_in": "r²SCAN", "starting_structure": "a calculated one from the Alexandria database"}, "ground_state": {"method": "r²SCAN", "program": "our DFT code", "energy_above_hull_meV_per_atom": 62, "magnetic_order": "antiferromagnetic"}, "run_times": {"this_property": ["Our DFT code, r²SCAN single point with Bader charges (8 atoms, 968 k-points, spin-polarised): 47 s on 4 vCPUs (AMD EPYC)."]}}